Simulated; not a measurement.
{"step": "N2* → 2 N*", "covered_by": "NH*, 4 in the cell, or 4.0 a nm²", "face": "Rh(111)", "about": "Part of a network of reactions for the thermal atomic layer deposition of Rh on itself. The slab was cut from the crystal at rev-vdW-DF2's lattice (a = 3.811 Å), and is 6.6 Å thick, with its lowest 50% of atoms held. In rev-vdW-DF2's tests of this slab with Cl, CO and an adatom, a finer k-mesh than the energies' moved an energy of adsorption by up to 0.01 eV (0.6%), a wider cell (where the site was the same) by 0.04 eV (2.1%), and more held layers by 0.06 eV (3.0%), where the percentages are of those energies' mean size. The clean slab has no moment in rev-vdW-DF2, but r²SCAN+rVV10 has a magnetic state that is 3 meV an atom lower, which isn't used.", "method": "Plane-wave PAW DFT in our DFT code. rev-vdW-DF2 made the structures and vibrations, from starts that learned potentials proposed, and r²SCAN+rVV10, optB88-vdW and RPBE are single points on those structures. optB88-vdW is close kin to rev-vdW-DF2, so their agreement shows little. RPBE has no dispersion, so it binds large fragments too weakly, to the slab and to each other. A star marks what is adsorbed. Energies are electronic, with no zero-point energy unless they say so. PET-MAD ran with D3 dispersion. The slab is Rh64, with its lowest 32 atoms held, in a cell of 1.01 nm² by 22.5 Å, with a dipole correction. Its k-mesh is 2×2 shifted for structures and 3×3 shifted for energies, which are extrapolated from a Gaussian smearing of 0.2 eV. Each energy had a search for lower electronic states. rev-vdW-DF2's also tested for a magnet, and the other methods have spin only where it found one. In a bond or a structure the slab's atoms are marked (s) and the layer's (l), and z is from the slab's highest atom under the layer alone. Atoms count as bonded within 1.22 times the sum of their covalent radii plus 0.1 Å, and hollows of different stacking aren't told apart. Wavenumbers are with the slab held still, so by the reduced mass the stretch of a bond to one of its atoms is too low, by up to about half where that atom is much the lighter. The layer is held still too, so the stretch of a heavy atom's bond to one of its light atoms can be several times too low. The layer's copies are spectators, and whatever the equation names is added to them. Every structure has that same count, which stay whole on the slab but are arranged anew, and its energy is taken against the layer alone, as its own search arranged it, which needn't be the lowest way. What is added can squeeze the spectators into the rest of a small cell, which can cost more than on a wide face at this coverage. Only a metal atom that is added, bare or in a complex, may bond to spectators, and not if one of its ligands is their like. Any other bond to one counts as another species, and so as another step. Whether such a layer would form, or last at a process's temperature, isn't tested here. Each reactant and product is at its lowest found, in a cell of its own with the whole layer.", "the_layer_alone_in_rev-vdW-DF2": {"copies_by_their_bonds": {"N to 3 Rh": 4}}, "search": "The learned potential PET-MAD began 18 scans and 40 guesses with the bonds half made, tried tops in 112 further arrangements of the spectators, and refined the lowest. DFT tried 3 of its lowest paths, and a lower one may exist. Moves between sites, of the spectators too, are taken to be faster than the step.", "known_errors": ["Against 15 barriers of small molecules on Ru, Rh, Ir and NiAl, derived from measurements (three are those of functionals that match molecular beams, one of them RPBE), the mean absolute error was 0.41 eV (46% of the mean size) in rev-vdW-DF2, 0.50 (55%) in r²SCAN+rVV10, 0.35 (39%) in optB88-vdW and 0.16 (18%) in RPBE. On average rev-vdW-DF2 put the 7 from the gas 0.56 eV (77%) too low, the 5 splittings on the surface 0.29 eV (31%) too low and the 3 recombinations 0.28 eV (22%) too high. In rev-vdW-DF2, 29 differences between them of over 0.2 eV (0.87 on average) were 58% off, and 86% had the right sign. So rev-vdW-DF2 missed our pass mark (0.2 eV and 25%, with differences under 50% off and 85% right in sign). RPBE met it. Trends between faces are barely tested. No measured case had a halogen, a precursor or a large ligand, or was on Mo or a silicide.", "That check is of clean faces. Among spectators only two values were checked, water's binding among O on Ru and CO's barrier to burning among O on Rh (with 0.44 of a layer, against the measured 0.5), and the mean absolute error was 0.18 eV (20% of the mean size) in rev-vdW-DF2, 0.33 (37%) in r²SCAN+rVV10, 0.18 (21%) in optB88-vdW and 0.27 (30%) in RPBE. These are too few for a pass.", "A lower arrangement may exist. A fragment that is no step's reactant has seldom had such a start.", "Of 161 random states and tops on covered faces, a search twice as long from another seed found one lower by over 0.1 eV for 29 (18%), by 1.12 eV at most, and only a higher one for 25. It found one for 1 of the 2 that had none.", "In 14 random cases with no spin in the narrower cells, VASP's r²SCAN+rVV10 gave the saddles' heights over their two ends within 0.008 eV of this program's on average (1.0% of their mean size), and 0.04 eV at worst."], "outcome": "The top is a saddle that was converged on DFT's forces, with a negative curvature along its mode. DFT relaxations from its two sides gave the structures before and after it. Those could stop at 0.05 eV/Å, so either may be a shelf and no true minimum.", "top_above_the_reactants_eV": {"covered": {"rev-vdW-DF2": 2.41, "r²SCAN+rVV10": 2.45, "optB88-vdW": 2.55, "RPBE": 2.78, "range": "0.37 eV, 15% of their mean size (0.14 eV without RPBE)"}, "clean": {"rev-vdW-DF2": 2.19, "r²SCAN+rVV10": 2.21, "optB88-vdW": 2.34, "RPBE": 2.58}}, "top_above_the_free_molecule_eV": {"covered": {"rev-vdW-DF2": 1.85, "r²SCAN+rVV10": 1.76, "optB88-vdW": 2.0, "RPBE": 2.69, "range": "0.93 eV, 45% of their mean size (0.24 eV without RPBE)", "signs": "agree"}, "clean": {"rev-vdW-DF2": 1.55, "r²SCAN+rVV10": 1.45, "optB88-vdW": 1.71, "RPBE": 2.37}}, "top_above_the_products_eV": {"covered": {"rev-vdW-DF2": 2.6, "r²SCAN+rVV10": 2.75, "optB88-vdW": 2.59, "RPBE": 2.59, "range": "0.16 eV, 6% of their mean size (0.16 eV without RPBE)"}, "clean": {"rev-vdW-DF2": 2.54, "r²SCAN+rVV10": 2.75, "optB88-vdW": 2.53, "RPBE": 2.45}}, "reaction_energy_eV": {"covered": {"rev-vdW-DF2": -0.18, "r²SCAN+rVV10": -0.3, "optB88-vdW": -0.03, "RPBE": 0.18, "range": "0.48 eV, 278% of their mean size (0.27 eV without RPBE)", "signs": "differ, but only by RPBE's"}, "clean": {"rev-vdW-DF2": -0.35, "r²SCAN+rVV10": -0.54, "optB88-vdW": -0.19, "RPBE": 0.13}}, "rise_of_the_top_from_the_clean_face_eV": {"rev-vdW-DF2": 0.3, "r²SCAN+rVV10": 0.31, "optB88-vdW": 0.29, "RPBE": 0.31, "range": "0.02 eV, 7% of their mean size (0.02 eV without RPBE)", "signs": "agree"}, "rates": {"about": "By transition-state theory, at kT/h over the highest in free energy of the top and the two sides, with no tunnelling, diffusion or count of equivalent paths. Where two fragments meet, a constant is per site, and is to be multiplied by both coverages. The adsorbate's atoms vibrate harmonically on a rigid slab, with imaginary modes and those under 50 cm⁻¹ raised to that, which understates the entropy of what is loosely bound. They leave out the layer's own vibrations and the entropy of its arrangements.", "°C": [200, 300, 400], "forward": {"rev-vdW-DF2_zero_point_change_to_the_top_eV": -0.09, "rev-vdW-DF2_prefactor_over_the_top_at_300_°C_per_s": "8.4e+11", "log10_rate_constant_per_s": {"rev-vdW-DF2": [-12.8, -8.5, -5.4], "r²SCAN+rVV10": [-13.2, -8.8, -5.7], "optB88-vdW": [-14.3, -9.7, -6.5], "RPBE": [-16.7, -11.7, -8.1], "range": [3.9, 3.2, 2.7], "range_without_RPBE": [1.5, 1.2, 1.1]}}, "backward": {"rev-vdW-DF2_zero_point_change_to_the_top_eV": -0.07, "rev-vdW-DF2_prefactor_over_the_top_at_300_°C_per_s": "2.4e+13", "log10_rate_constant_per_s": {"rev-vdW-DF2": [-13.6, -8.8, -5.5], "r²SCAN+rVV10": [-15.2, -10.2, -6.6], "optB88-vdW": [-13.5, -8.7, -5.4], "RPBE": [-13.6, -8.8, -5.4], "range": [1.7, 1.5, 1.2], "range_without_RPBE": [1.7, 1.5, 1.2]}}, "from_the_gas": {"about": "Of an ideal gas that is trapped at every collision, and then either leaves or takes this step, on 15 sites a nm². It assumes a free way to where the path begins, which may be a ready hole in the layer, so the real chance may be orders of magnitude lower.", "collisions_per_site_and_s_at_10_Pa": [15000.0, 14000.0, 13000.0], "log10_chance_per_collision_if_the_way_in_is_free": {"rev-vdW-DF2": [-22.7, -19.3, -16.8], "r²SCAN+rVV10": [-21.8, -18.5, -16.2], "optB88-vdW": [-24.3, -20.6, -17.9], "RPBE": [-31.7, -26.6, -23.1], "range": [9.9, 8.1, 6.9], "range_without_RPBE": [2.5, 2.1, 1.7]}}}, "in_rev-vdW-DF2": {"apart": {"N2*": "N to 1 Rh", "N*": "N to 3 Rh"}, "along_the_path": {"before": {"eV_against_the_top_on_the_structures_mesh": -1.82, "parting_N1–N2_Å": 1.16, "bonded": "N to 1 Rh (×2)"}, "top": {"eV_against_the_top_on_the_structures_mesh": 0.0, "parting_N1–N2_Å": 1.68, "bonded": "N to 3 Rh (×2)"}, "after": {"eV_against_the_top_on_the_structures_mesh": -0.81, "parting_N1–N2_Å": 2.32, "bonded": "N to 3 Rh (×2)"}}, "at_the_top": {"bonds_to_the_slab_Å": {"N1–Rh(s)": [1.97, 2.01, 2.01], "N2–Rh(s)": [1.98, 2.06, 2.06]}, "own_bonds_Å": {"N1–N2": 1.68}, "bader_charge_e": -1.05, "bader_charges_e": {"N1": -0.53, "N2": -0.52}, "work_function_eV": {"the_layer_alone": 4.18, "with_it": 4.34}, "wavenumbers_cm-1": "616i 228 295 372 399 498", "to_the_nearest_spectators_Å": ["N2–N(l) 4.07", "N1–N(l) 4.11", "N2–N(l) 4.60"], "structure_Å": "N1 0.00 0.00 1.20; N2 -1.46 0.84 1.25; Rh(s) 1.35 -0.76 -0.02; Rh(s) -0.01 1.64 0.04; Rh(s) -1.42 -0.83 0.04; Rh(s) -2.74 1.62 -0.03; N(l) -5.44 0.04 1.17; N(l) 1.19 -3.93 1.23; N(l) -1.29 5.43 1.23"}}, "run_times": ["a search for a fragment's layers with the learned potential PET-MAD (104 atoms): 1,187 s on 16 vCPUs (AMD EPYC).", "anneals by molecular dynamics, and relaxations with a learned potential, and not DFT (72 atoms): 93 s on one shared H100.", "relaxations with a learned potential, and not DFT (72 atoms): 1 s on one shared H100.", "rev-vdW-DF2 relaxation of a slab in our DFT code, 5 runs (72 atoms): 35 to 64 s each on 16 vCPUs (AMD EPYC).", "rev-vdW-DF2 single point on a slab in our DFT code, with a search for lower electronic states, 3 runs (72 to 74 atoms): 18 to 206 s each on 16 vCPUs (AMD EPYC).", "a search for a fragment's poses with the learned potential PET-MAD (66 atoms): 75 s on 16 vCPUs (AMD EPYC).", "a search for a step's saddles with the learned potential PET-MAD, 2 runs (66 to 74 atoms): 383 to 741 s each on 16 vCPUs (AMD EPYC).", "a search for a fragment's poses among spectators with the learned potential PET-MAD (74 atoms): 134 s on 16 vCPUs (AMD EPYC).", "rev-vdW-DF2 search for a saddle and its ends in our DFT code, with the learned potential PET-MAD choosing the steps (74 atoms): 472 s on 16 vCPUs (AMD EPYC).", "r²SCAN+rVV10 single point on a slab in our DFT code, with a search for lower electronic states, 2 runs (72 to 74 atoms): 89 to 102 s each on 16 vCPUs (AMD EPYC).", "optB88-vdW single point on a slab in our DFT code, with a search for lower electronic states, 2 runs (72 to 74 atoms): 37 to 38 s each on 16 vCPUs (AMD EPYC).", "RPBE single point on a slab in our DFT code, with a search for lower electronic states, 2 runs (72 to 74 atoms): 25 to 29 s each on 16 vCPUs (AMD EPYC).", "rev-vdW-DF2 force constants of an adsorbate by finite differences in our DFT code (74 atoms): 124 s on 16 vCPUs (AMD EPYC)."]}